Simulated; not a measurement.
{"formula": "MgSn3Se4", "space_group": "R-3m", "property": "optical response and colour of a metal", "method": {"name": "r²SCAN+rVV10", "program": "dft", "known_error": "In our tests on 21 metals, its reflectance near 633 nm missed the measured one by 4 percentage points in the median, but by 19 to 28 in copper, TiN and AuAl₂, and in an earlier test by 38 in VN."}, "notes": ["The spectrum is that of independent particles, without local fields or spin–orbit coupling. The free electrons' damping isn't calculated, but taken as 0.1 eV. The transitions between bands are smeared by 0.1 eV, and their lifetimes, which would smooth peaks and dips, are left out.", "A reflectance is a flat surface's at normal incidence, and the colour is that of its mirror reflection in daylight. They and ε are means over polarisations. The film is free-standing and has that mean ε, and the sunlight is AM1.5G. The sphere is far smaller than the wavelength, and a value for a range is a mean over photon energy."], "caution": "Some of these results are doubtful; see the notes after them.", "values": {"unscreened_plasma_energy_of_free_electrons_eV": null, "polarisation_of_plasmon_and_onset": "none, as they are those of the mean ε", "lowest_plasmon_eV": null, "interband_onset_eV": null, "reflectance_percent": {"450 nm": 59, "550 nm": 58, "633 nm": 52, "650 nm": 52}, "permittivity_at_633_nm": {"ε1": 27, "ε2": 22}, "interband_ε2": {"0.5 eV": 1.4, "0.75 eV": 1.4, "1 eV": 1.6, "1.25 eV": 6.0, "1.5 eV": 9.6, "2 eV": 22, "3 eV": 22, "5 eV": 5.8}, "colour_CIELAB": {"L*": 80, "a*": -4, "b*": -2, "C*": 5}, "sunlight_absorbed_by_an_opaque_piece_percent": 49, "daylight_through_a_10_nm_film_percent": 12, "width_of_hyperbolic_range_eV": 0.0, "absorption_of_a_small_sphere_in_water_um2_per_um3": {"400 to 700 nm": 7.6, "700 to 1350 nm": 1.1}, "mean_interband_ε2_from_800_to_2500_nm": 3.9}, "structure": {"cell": {"a": 4.149, "c": 40.916}, "sites": [["Mg", "3a", 0, 0, 0], ["Sn", "3b", 0, 0, 0.5], ["Sn", "6c", 0, 0, 0.2528], ["Se", "6c", 0, 0, 0.1234], ["Se", "6c", 0, 0, 0.369]], "relaxed_in": "r²SCAN+rVV10", "starting_structure": "a calculated one from the Alexandria database"}, "ground_state": {"method": "r²SCAN+rVV10", "program": "dft", "energy_above_hull_meV_per_atom": 73, "magnetic_order": "none"}, "notes_on_the_results": {"notes": ["In this method it is a semimetal, whose few free carriers depend on how the Fermi level is smeared. Their plasma energy comes out about 0.4 eV (0.4 across c and 0.5 along c), which is too rough to count as a value, and the plasmon gets none either.", "Up to 8 eV, the mean ε₂ of the transitions between bands has local peaks of 39 at 2.4 eV and 5.5 at 7.4 eV. It is already over 1 at 0.3 eV, the lowest energy that is looked at, so no onset is given.", "At 633 nm, depending on the polarisation, it reflects 53% across c and 51% along c, a contrast of 3 points by the unrounded values.", "The absorption of a small sphere of it in water has no strong, clear peak between 0.5 and 5 eV, but rises to 91 μm² per μm³ by 5 eV. The sphere's plasmon needs ε₁ near −3.5 and a small ε₂.", "From 2.47 eV to 2.83 eV, ε₁ is negative for one polarisation and positive for another. But to count as hyperbolic it has to be larger in size than ε₂ in both, and no such range is 0.05 eV wide. Within that stretch it comes nearest at 2.56 eV, where ε is −2.1 + 28i across c and 13 + 34i along c.", "The remaining notes are on the crystal's structure and ground state.", "The ground state's bands, in r²SCAN+rVV10, touch or overlap only slightly, and that functional can close a real gap."]}, "run_times": {"this_property": ["r²SCAN+rVV10 single point with independent-particle optics (8 atoms, 196 k-points, 57 empty bands): 18 min on 4 vCPUs (AMD EPYC)."]}}